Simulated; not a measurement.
{"formula": "SrHf(AsO4)2", "space_group": "C2/m", "property": "phonon spectrum", "method": {"name": "harmonic phonons by finite displacements in r²SCAN", "program": "Our DFT code for the forces and phonopy 4.13 for the dynamical matrices, with our own scripts for the force constants, their interpolation and the sums", "known_error": "In our tests of r²SCAN, 11 of 136 crystals with a measured structure had an imaginary mode, and in 7 crystals whose lowest mode was at 20i to 73i cm⁻¹, VASP's lay within 9 cm⁻¹ of it. Those tests had phonopy's usual interpolation, and not this one, which hasn't been tested against measurement. It's least sure for the softest sound waves, which it can make too stiff or too soft, above all in layers, chains or molecules."}, "notes": ["The force constants are from frozen waves at 6 distinct wavevectors, on a superlattice that is at least 10 Å across.", "The LO–TO splitting is from Born charges and ε∞ found by perturbation theory in our DFT code with r²SCAN.", "The optical frequencies at Γ are without the shift of the longitudinal modes.", "The zone's boundary is listed only where a wave doubles the cell.", "A negative frequency is an imaginary one.", "Wavevectors q are in the reciprocal axes of the conventional cell.", "The values leave out spin–orbit coupling.", "The remaining notes are on the crystal's structure and ground state.", "The gap in r²SCAN is typically 20 to 30% too narrow, by our tests."], "caution": "Some of these results are doubtful; see the notes after them.", "structure": {"cell": {"a": 8.433, "b": 5.583, "c": 7.578, "beta": 92.24}, "sites": [["Sr", "2a", 0, 0, 0], ["Hf", "2c", 0, 0, 0.5], ["As", "4i", 0.3667, 0, 0.7268], ["O", "4i", 0.2374, 0, 0.5525], ["O", "4i", 0.2939, 0, 0.9258], ["O", "8j", 0.0193, 0.2503, 0.296]], "relaxed_in": "r²SCAN", "starting_structure": "a calculated one, made by putting other elements into a structure from the Materials Project or the Crystallography Open Database and relaxing it with the learned potential PET-OMat"}, "values": {"has_imaginary_modes": true, "most_imaginary_frequency_cm-1": -54, "most_imaginary_at": "q = (0, 0, 1/2)", "highest_frequency_cm-1": 969, "optical_frequencies_at_gamma_cm-1": [-38, 92, 104, 116, 131, 131, 165, 176, 176, 180, 191, 216, 254, 292, 304, 330, 334, 359, 366, 385, 388, 416, 419, 472, 524, 752, 785, 791, 822, 874, 897, 906, 955], "highest_longitudinal_frequency_at_gamma_cm-1": 956, "frequencies_at_zone_boundary_cm-1": {"q = (0, 0, 1/2)": [-54, 43, 55, 70, 79, 99, 114, 117, 153, 164, 165, 188, 189, 198, 227, 236, 290, 311, 336, 350, 363, 366, 384, 388, 417, 418, 522, 528, 752, 784, 792, 821, 895, 907, 947, 957], "q = (1, 0, 1/2)": [-49, 48, 74, 96, 104, 109, 114, 130, 140, 143, 180, 189, 197, 198, 226, 229, 266, 266, 336, 343, 360, 389, 397, 419, 425, 425, 494, 516, 753, 784, 808, 872, 883, 899, 911, 958], "q = (1/2, 1/2, 0)": [-32, 52, 65, 93, 107, 110, 128, 136, 154, 162, 173, 177, 197, 217, 244, 264, 271, 280, 323, 324, 358, 374, 387, 407, 426, 464, 485, 498, 777, 792, 807, 873, 885, 900, 905, 959], "q = (1, 0, 0)": [-28, 30, 67, 85, 87, 113, 113, 132, 146, 148, 174, 185, 200, 205, 224, 236, 256, 282, 332, 348, 352, 388, 391, 422, 428, 429, 499, 511, 753, 785, 809, 876, 880, 897, 909, 964], "q = (1/2, 1/2, 1/2)": [53, 58, 77, 82, 101, 115, 132, 135, 145, 162, 175, 176, 186, 221, 244, 262, 274, 282, 324, 325, 356, 374, 384, 404, 444, 446, 490, 498, 776, 798, 808, 869, 877, 895, 910, 960]}, "dispersion_cm-1": {"(ζ, 0, 0)": {"ζ = 0": [-38, 0, 0, 0, 94, 104, 116, 131, 131, 165, 176, 176, 181, 216, 235, 254, 294, 304, 332, 334, 366, 385, 388, 416, 419, 431, 472, 524, 752, 785, 822, 851, 883, 906, 946, 955], "ζ = 1/2*": [-23, 40, 50, 70, 98, 108, 108, 129, 135, 158, 170, 193, 197, 213, 216, 246, 264, 296, 331, 336, 366, 388, 389, 418, 424, 430, 481, 522, 753, 784, 815, 862, 885, 899, 921, 968], "ζ = 1": [-28, 30, 67, 85, 87, 113, 113, 132, 146, 148, 174, 185, 200, 205, 224, 236, 256, 282, 332, 348, 352, 388, 391, 422, 428, 429, 499, 511, 753, 785, 809, 876, 880, 897, 909, 964]}, "(0, ζ, 0)": {"ζ = 0": [0, 0, 0, 45, 92, 112, 116, 131, 131, 165, 176, 180, 181, 191, 254, 262, 292, 304, 330, 359, 366, 385, 388, 389, 416, 419, 472, 524, 785, 791, 822, 874, 888, 897, 906, 955], "ζ = 1/2*": [33, 50, 78, 95, 104, 116, 123, 127, 162, 162, 174, 179, 193, 213, 248, 263, 273, 283, 319, 331, 360, 368, 370, 417, 427, 464, 488, 494, 783, 791, 809, 872, 890, 899, 904, 953], "ζ = 3/4*": [-30, 35, 84, 96, 109, 112, 124, 126, 137, 169, 176, 177, 189, 214, 234, 251, 266, 276, 321, 341, 359, 378, 380, 419, 433, 445, 496, 504, 763, 787, 811, 873, 883, 899, 906, 959], "ζ = 1": [-28, 30, 67, 85, 87, 113, 113, 132, 146, 148, 174, 185, 200, 205, 224, 236, 256, 282, 332, 348, 352, 388, 391, 422, 428, 429, 499, 511, 753, 785, 809, 876, 880, 897, 909, 964]}, "(0, 0, ζ)": {"ζ = 0": [-38, 0, 0, 0, 92, 104, 116, 131, 148, 165, 176, 176, 187, 197, 216, 254, 301, 304, 334, 350, 362, 366, 385, 388, 416, 419, 524, 526, 752, 785, 791, 822, 895, 906, 950, 955], "ζ = 1/4*": [-47, 28, 36, 47, 87, 102, 115, 125, 150, 163, 171, 185, 188, 197, 218, 247, 294, 309, 335, 350, 362, 366, 384, 388, 416, 419, 523, 527, 752, 784, 792, 822, 895, 906, 948, 956], "ζ = 1/2": [-54, 43, 55, 70, 79, 99, 114, 117, 153, 164, 165, 188, 189, 198, 227, 236, 290, 311, 336, 350, 363, 366, 384, 388, 417, 418, 522, 528, 752, 784, 792, 821, 895, 907, 947, 957]}}, "density_of_states": {"bin_width_cm-1": 50, "percent_of_modes": [3, 8, 12, 12, 7, 7, 6, 9, 7, 3, 3, 0, 0, 0, 0, 6, 3, 7, 4, 3], "percent_imaginary": 1.1}, "mean_frequency_cm-1": null, "zero_point_energy_meV_per_atom": null, "vibrational_entropy_J_per_K_mol_atoms": null, "isochoric_heat_capacity_J_per_K_mol_atoms": null}, "ground_state": {"method": "r²SCAN", "program": "our DFT code", "energy_above_hull_meV_per_atom": 7, "magnetic_order": "none"}, "notes_on_the_results": {"notes": ["For the interpolation, each force constant, apart from the dipoles' part, which is summed by Ewald's method, is shared among its pair's periodic images, with weights that fall as the seventh power of their distance, and the shares are then adjusted to meet Born and Huang's conditions of rotational invariance and zero stress. That leaves the modes at the superlattice's own wavevectors as they were calculated.", "There are imaginary modes at 5 of the 6 wavevectors that were calculated. The lowest calculated mode is 54i cm⁻¹ at q = (0, 0, 1/2). It has 55% of its kinetic energy on Sr and 45% on O, and moves the atoms mostly along b. So the crystal would distort at 0 K, unless zero-point motion prevents it. Heat can make such a structure stable, which harmonic phonons can't show.", "The sums over the modes don't count as values, since they need every mode to be real. With every imaginary mode, which is 1.1% of all, taken as a real one of the same size, the sums over the zone give a mean frequency of 382 cm⁻¹, a zero-point energy of 71.0 meV per atom, and at 298 K an entropy of 22.2 and a heat capacity of 18.4 J/(K·mol of atoms). The lowest gap in the spectrum runs from 311 to 318 cm⁻¹.", "The dispersion's lines are in the reciprocal axes of the conventional cell, and run from Γ up to the wave that doubles the primitive cell. A point with * is interpolated, which is least sure for the lowest branches, and can make a real mode imaginary, or an imaginary one real. At ζ = 0 the longitudinal modes have their shift for that direction."]}, "run_times": {"this_property": ["Our DFT code, r²SCAN single point, 101 runs: from 12 s (12 atoms, 64 k-points) to 41 s (24 atoms, 32 k-points) on 4 vCPUs (AMD EPYC), summing to 45 min.", "Our DFT code, r²SCAN DFPT permittivity and Born charges with their ground state (12 atoms, 48 k-points, further k-points of its own for the field's response): 15 s on 16 vCPUs (AMD EPYC).", "phonopy, phonon spectrum and thermal properties from given force constants (12 atoms): 7 s on 4 vCPUs (Intel Xeon).", "phonopy, phonon spectrum and thermal properties from given force constants (12 atoms): 22 s on 1 vCPU (Intel Xeon).", "phonopy, phonon density of states from given force constants (12 atoms): 7 s on 1 vCPU (Intel Xeon).", "phonopy, phonon dispersion from given force constants (12 atoms): 1 s on 1 vCPU (Intel Xeon).", "Together these used 3.1 vCPU-hours."]}}